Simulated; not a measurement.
{"formula": "Sr5Ag2F12", "space_group": "C2/m", "property": "band gap", "method": {"name": "HSE06, without phonons or spin–orbit coupling, but for the values that name the coupling", "program": "dft"}, "structure": {"cell": {"a": 13.628, "b": 6.049, "c": 8.15, "beta": 107.98}, "sites": [["Ag", "4g", 0, 0.2253, 0], ["Sr", "2c", 0, 0, 0.5], ["Sr", "4i", 0.309, 0, 0.652], ["Sr", "4i", 0.3213, 0, 0.159], ["F", "4i", 0.0568, 0, 0.8018], ["F", "4i", 0.4943, 0, 0.7629], ["F", "8j", 0.1566, 0.2507, 0.5638], ["F", "8j", 0.183, 0.2694, 0.1023]], "relaxed_in": "r²SCAN", "starting_structure": "a calculated one from the Alexandria database"}, "values": {"band_gap_eV": 4.64, "gap_type": "direct", "valence_top_at": "Γ", "conduction_bottom_at": "Γ", "least_direct_gap_eV": 4.64, "band_gap_with_spin_orbit_eV": 4.58}, "ground_state": {"method": "r²SCAN", "program": "dft", "energy_above_hull_meV_per_atom": 105, "band_gap_eV": 3.17, "magnetic_order": "none"}, "notes_on_the_results": {"notes": ["The gap with spin–orbit coupling is HSE06's, less the 0.06 eV that the coupling takes from the gap in r²SCAN on this structure."], "on_the_method": {"known_error": "In our tests on ten ionic halides to which it gave 4 to 6 eV, HSE06 was 1.1 to 2.6 eV narrower than the measured band gap."}}, "run_times": {"this_property": ["HSE06 single point with band energies (19 atoms, 18 k-points, bands at 4 k-points): 16 s on 16 vCPUs (AMD EPYC).", "r²SCAN+SOC single point with band energies (19 atoms, 36 k-points, with a search for the band edges over many further k-points): 18 s on 16 vCPUs (AMD EPYC).", "Together these used 9.1 vCPU-minutes.", "Of these, the runs added for a study of the band edges with spin–orbit coupling (methods run: r²SCAN+SOC) used 4.8 vCPU-minutes.", "A calculation may also rest on runs that weren't added for it."]}}